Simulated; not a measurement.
{"material": "amorphous Sb₅₉Se₄₁", "nominal_atomic_percent": {"Sb": 59.0, "Se": 41.0}, "how_its_cells_were_made": "A learned potential (a NEP) cooled 6 melts of about 100 atoms (starting temperature 1200 K) at 0.7 to 6.3 K/ps, under 0.3 GPa, and another, PET-MAD, annealed them. VASP, in r²SCAN+rVV10 without spin, then relaxed each glass's atoms and volume at 0 K. The melts were cooled under a load, which was chosen to bring six trial glasses near their measured densities. So fast a quench leaves more disorder than a real glass has, and the composition may really crystallise or unmix.", "cell": "Number 2 of 6. One cell's values scatter about the glass's.", "atoms_in_the_cell": {"Sb": 60, "Se": 42}, "structure": {"method": "A learned potential's quench, last relaxed in r²SCAN+rVV10 by our DFT code.", "cubic_cell_side_angstrom": 14.566, "positions_angstrom": {"Sb": [[7.09, 12.88, 1.18], [0.69, 5.8, 11.74], [5.93, 10.33, 4.15], [10.91, 10.19, 9.16], [1.44, 7.04, 5.84], [5.51, 2.4, 13.79], [8.77, 11.85, 7.91], [12.76, 7.9, 4.35], [5.27, 10.54, 1.35], [6.06, 5.14, 9.36], [4.66, 8.67, 9.53], [2.0, 9.18, 12.84], [6.37, 2.25, 1.99], [13.49, 12.37, 13.89], [4.16, 14.45, 14.15], [9.43, 4.77, 2.44], [12.01, 3.08, 8.84], [10.09, 0.8, 3.16], [10.38, 1.32, 10.47], [4.63, 2.06, 8.31], [13.35, 13.56, 2.01], [12.54, 1.73, 1.76], [13.31, 11.54, 8.25], [1.08, 2.92, 13.84], [3.52, 4.41, 14.41], [14.33, 14.39, 10.95], [4.9, 13.83, 8.97], [12.47, 9.74, 0.33], [8.16, 4.44, 13.06], [2.02, 5.47, 9.2], [6.19, 10.46, 12.8], [0.54, 13.42, 4.3], [12.36, 1.33, 12.69], [7.97, 14.15, 9.49], [2.07, 13.05, 8.68], [2.76, 11.1, 6.6], [9.54, 6.23, 6.07], [1.61, 8.93, 2.49], [7.65, 1.92, 7.69], [5.6, 6.43, 6.76], [9.51, 9.99, 3.33], [9.29, 12.21, 12.12], [10.45, 3.41, 0.0], [4.47, 6.3, 3.29], [2.7, 11.62, 1.81], [0.72, 2.27, 9.59], [6.02, 13.32, 6.36], [3.38, 2.43, 10.94], [1.82, 0.97, 7.23], [12.13, 12.0, 5.64], [13.27, 7.79, 11.26], [8.12, 7.26, 9.87], [12.6, 7.4, 8.4], [1.95, 1.27, 3.37], [14.14, 2.9, 3.89], [10.38, 5.54, 8.77], [10.84, 2.11, 6.37], [8.28, 7.76, 0.03], [13.68, 0.89, 5.9], [12.24, 5.67, 14.06]], "Se": [[10.62, 9.86, 5.75], [3.5, 8.56, 4.6], [0.18, 6.37, 3.59], [3.8, 12.86, 4.96], [12.56, 13.93, 9.08], [3.7, 4.93, 5.68], [8.63, 1.14, 1.0], [7.22, 5.57, 1.18], [1.43, 0.8, 0.82], [3.32, 7.51, 1.15], [6.63, 1.12, 5.43], [11.18, 13.81, 13.82], [8.15, 8.19, 7.46], [10.89, 12.91, 2.72], [14.43, 9.22, 5.92], [6.2, 7.78, 13.04], [7.59, 8.28, 3.77], [3.04, 0.02, 11.76], [11.5, 10.97, 11.58], [3.55, 3.89, 2.37], [10.26, 13.54, 6.59], [8.04, 12.03, 4.0], [14.26, 5.47, 7.63], [11.42, 4.23, 5.08], [12.99, 4.48, 11.65], [8.45, 3.01, 10.85], [2.29, 8.08, 8.58], [6.49, 13.55, 13.19], [0.25, 9.92, 11.07], [10.94, 6.81, 1.97], [7.7, 10.5, 10.63], [1.95, 11.61, 13.88], [9.76, 6.58, 12.68], [4.22, 6.03, 10.96], [8.76, 10.79, 14.25], [5.28, 14.49, 2.45], [7.4, 4.74, 5.82], [3.86, 10.54, 11.18], [14.42, 4.53, 0.83], [13.08, 10.12, 2.83], [0.09, 8.36, 0.12], [5.1, 10.51, 7.59]]}}, "density": {"method": "The volume that VASP's r²SCAN+rVV10 gave after the learned potential's quench.", "known_error": "It was about 4% under the measured density in 32 chalcogenide glasses and films.", "g_per_cm3": 5.71}, "thermal_conductivity": {"method": "Calculated by the harmonic theory of Allen and Feldman, in r²SCAN+rVV10 without spin, by our plane-wave PAW DFT code. That relaxed the cell's atoms again at its volume, to 0.003 eV/Å, and found its force constants by perturbation theory, at 300 eV and Γ. They were interpolated to 4×4×4 wavevectors. The long-ranged forces of the Born charges are left out in this cell, where the filled and empty levels at that k-point, which may be a defect's, lie within 0.5 eV, and the levels there are smeared by 0.05 eV. A mode's diffusivity sums its couplings to the others by the heat flux, and we gave that sum's delta function a Gaussian's standard deviation of 0.32 meV, which is four spacings of the lower half of the modes. The modes have Bose–Einstein statistics, and the structure is frozen at every temperature. Anharmonicity, the long free paths of sound waves, any electrons' heat and a film's interfaces are left out.", "known_error": "It usually reads low, and it failed its check on changes. For about 35 chalcogenide glasses and films at room temperature, it gave a median of about 0.75 of the measured value, and 0.6 to 1.15 for eight in ten. Most bulk selenides read about 0.7, as did Ge₂Sb₂Te₅, the best-measured film, while one laboratory's films and two Te-rich glasses mostly read high. It followed the changes among bulk Ge–Ga–Se glasses, but among like tellurides it did worse than assuming none. Other temperatures are unchecked, and many such glasses soften or crystallise below 600 K.", "at_300_k_w_per_m_k": 0.171, "along_x_y_and_z_at_300_k_w_per_m_k": [0.19, 0.158, 0.164], "by_temperature_w_per_m_k": {"100 K": 0.157, "150 K": 0.165, "200 K": 0.168, "250 K": 0.17, "300 K": 0.171, "400 K": 0.172, "500 K": 0.172, "600 K": 0.172}}, "notes_on_the_results": {"remarks": ["4 of the 6 melts showed Bragg peaks at first, and ended amorphous only when cooled again, faster."]}, "run_times": ["r²SCAN+rVV10 relaxation, perturbation theory and Allen–Feldman sums in our DFT code (102 atoms): 1,058 s on 16 vCPUs (AMD EPYC)."]}